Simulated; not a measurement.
{"formula": "CoRh2GeO6", "space_group": "R3", "property": "magnetic ground state among collinear orders", "method": {"name": "r²SCAN+U (U = 2.3 eV on Co)", "program": "dft", "known_error": "On oxides and halides with a U in our tests, it told rightly whether a magnet has a net moment or is an antiferromagnet in 158 of 184, missed measured ordered moments by 0.3 μB on average, and gave an order to 10 of 11 that really have none. Its competing phases and elements may have used any of our builds. Put on one zero, their energies agreed within 0.13 meV per atom in nine of ten, but about one magnetic run in fifty ended in another state."}, "notes": ["The moments are spins alone, and a site's is that within a sphere whose radius is about 0.4 of its atom's shortest bond.", "A label such as O1 counts that element's sites, in the structure's order.", "In our tests on oxides, the gap in r²SCAN with a U missed measured ones by 0.5 eV on average, and was about as often too wide as too narrow."], "caution": "Some of these results are doubtful; see the notes after them.", "structure": {"cell": {"a": 5.083, "c": 13.714}, "sites": [["Co", "3a", 0, 0, 0], ["Rh", "3a", 0, 0, 0.2037], ["Rh", "3a", 0, 0, 0.7062], ["Ge", "3a", 0, 0, 0.5076], ["O", "9b", 0.0024, 0.7115, 0.6033], ["O", "9b", 0.0066, 0.3606, 0.7788]], "relaxed_in": "r²SCAN+U (U = 2.3 eV on Co)", "starting_structure": "a calculated one from the Alexandria database"}, "values": {"magnetic_order": "ferromagnetic", "kind_of_order_is_decided_in_this_method": false, "net_moment_μB_per_formula_unit": 3.0, "magnetisation_T": 0.34, "site_moments_μB": {"Co": 2.56, "O1": 0.04}, "list_of_orders": [{"order": "spins opposed in none of the Co–Co pairs at 5.08 Å and all at 5.43 Å", "energy_meV_per_magnetic_atom": -0.3}, {"order": "spins opposed in 2/3 of the Co–Co pairs at 5.08 Å and 2/3 at 5.43 Å", "energy_meV_per_magnetic_atom": -0.2}, {"order": "spins opposed in 2/3 of the Co–Co pairs at 5.08 Å and 1/3 at 5.43 Å", "energy_meV_per_magnetic_atom": -0.2}, {"order": "parallel spins", "energy_meV_per_magnetic_atom": 0}]}, "ground_state": {"method": "r²SCAN+U", "program": "dft", "energy_above_hull_meV_per_atom": 31}, "notes_on_the_results": {"notes": ["By their coarse meshes of k-points, the list's energies can be several meV off.", "The lowest orders that were compared lie within 1 meV per magnetic atom of each other, so in this method the crystal would order only below about 10 K, if at all, unless other pairs of spins couple more strongly.", "The magnetic order is undecided, since the lowest states are too close to rank with confidence. One of them has opposed spins and no net moment, and the values are for another.", "No state is clearly lower than this one, of those found from five collinear starts. The list's distances and energies, per Co, are from rougher runs with fewer k-points, on the structure relaxed from parallel spins. With the full k-points, and relaxed only where that promised a gain, the best other state lies 0.3 meV per Co lower. That is so slight that parallel spins are shown by convention. The gap depends on the order: in r²SCAN+U and on the same k-points, another state, with opposed spins and no net moment, has a gap that is 0.05 eV wider. The list leaves out the state without moments, which lies at +2396.", "The electrons with a U may settle in several states, and this is the lowest that a search found in this cell."]}}